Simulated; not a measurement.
{"formula": "C5H4MgN2O5", "space_group": "P2_1", "property": "band gap under pressure", "method": {"name": "r²SCAN+rVV10, from cells of slightly less and more volume with the shape and atoms relaxed, at 0 K", "program": "dft", "known_error": "In our tests of r²SCAN on nine mostly stiff crystals without moments, the gap's dE/d ln V was on average 1.0 eV from the measured one and its dE/dP 7 meV per GPa, though a soft crystal's error per GPa can be many times that."}, "notes": ["Its molecules, chains or layers are only weakly bound to one another, so the modulus, and any slope per GPa, is rough.", "The remaining notes are on the crystal's structure and ground state.", "The gap in r²SCAN+rVV10 is typically 20 to 30% too narrow, by our tests."], "structure": {"cell": {"a": 7.001, "b": 7.41, "c": 7.285, "beta": 118.68}, "sites": [["Mg", "2a", 0.21, 0.0005, 0.3425], ["C", "2a", 0.0596, 0.6748, 0.058], ["C", "2a", 0.1274, 0.2858, 0.6001], ["C", "2a", 0.1581, 0.1817, 0.9588], ["C", "2a", 0.2343, 0.2272, 0.8213], ["C", "2a", 0.5046, 0.1403, 0.1237], ["O", "2a", 0.0423, 0.8784, 0.4714], ["O", "2a", 0.0755, 0.5901, 0.9172], ["O", "2a", 0.2218, 0.2389, 0.4959], ["O", "2a", 0.2211, 0.7524, 0.2102], ["O", "2a", 0.4805, 0.4618, 0.4262], ["N", "2a", 0.3282, 0.1251, 0.1444], ["N", "2a", 0.454, 0.1976, 0.9305], ["H", "2a", 0.3299, 0.6165, 0.7572], ["H", "2a", 0.3782, 0.3796, 0.4396], ["H", "2a", 0.3976, 0.5701, 0.3582], ["H", "2a", 0.4363, 0.7191, 0.1228]], "relaxed_in": "r²SCAN+rVV10", "starting_structure": "a measured one from the Crystallography Open Database"}, "values": {"gap_slope_with_pressure_meV_per_GPa": -42.3, "gap_slope_with_log_volume_eV": 1.49, "least_direct_gap_slope_with_log_volume_eV": 1.09, "hydrostatic_bulk_modulus_GPa": 35.2}, "ground_state": {"method": "r²SCAN+rVV10", "program": "dft", "energy_above_hull_meV_per_atom": 123, "band_gap_eV": 3.74, "magnetic_order": "none"}, "notes_on_the_results": {"notes": ["With 2% less and more volume (steps of 0.02 in ln V), and the shape and atoms relaxed, the pressure changes by +0.72 and −0.69 GPa, which is a bulk modulus of 35.2 GPa. Each 1% of volume changes a by 0.14%, b by 0.20% and c by 0.44%, and the angles too.", "The r²SCAN+rVV10 gap changes by −31 meV when squeezed and by +29 meV when stretched, so dE/d ln V is 1.49 eV and dE/dP is −42.3 meV per GPa.", "The least direct gap changes by −25 meV when squeezed and by +19 meV when stretched, so its dE/d ln V is 1.09 eV and its dE/dP is −31.0 meV per GPa."]}, "run_times": {"this_property": ["r²SCAN+rVV10 relaxation in a fixed cell, 9 runs (34 atoms, 120 k-points): from 21 s (1 step) to 62 s (8 steps) on 16 vCPUs (AMD EPYC), summing to 6.7 min.", "r²SCAN+rVV10 single point with band energies, 3 runs (34 atoms, bands at 59 k-points): from 13 s (32 k-points) to 18 s (36 k-points) on 16 vCPUs (AMD EPYC), summing to 49 s.", "Together these used 2.0 vCPU-hours."]}}